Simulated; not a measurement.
{"formula": "TiNbPd14", "space_group": "P4/mmm", "property": "relaxed structure and formation energy", "method": {"name": "r²SCAN", "program": "dft", "known_error": "On alloys and other crystals with few anions or none in our tests, it missed measured formation enthalpies by 0.05 eV per atom and volumes by 1.5% on average. Its competing phases and elements may have used any of our builds. Put on one zero, their energies agreed within 0.13 meV per atom in nine of ten, but about one magnetic run in fifty ended in another state."}, "notes": ["A learned potential took the relaxation's first steps, and DFT finished it. No distortion of lower symmetry was looked for, except any that an order of spins or orbitals brings, so the crystal may be unstable against one.", "The hull is built from a list of measured and predicted phases of these elements, in the same method. Most of those were relaxed by a learned potential and then loosely by DFT, which in a few left the potential's cell as it was.", "In our tests the cohesive energies of 22 transition metals missed by 0.4 eV per atom on average, and a compound carries its elements' errors in proportion.", "The states at the Fermi level are averaged over about 0.1 eV.", "A label such as Pd1 counts that element's sites, in the structure's order.", "The formation energy is relative to ω-Ti (lower in r²SCAN than its usual form), bcc Nb and fcc Pd (ferromagnetic in r²SCAN, unlike the real metal; the moments lower that metal by about 10 meV per Pd atom).", "Our list of phases has no other structure of this formula, so none was compared."], "structure": {"cell": {"a": 5.541, "c": 7.817}, "sites": [["Ti", "1a", 0, 0, 0], ["Nb", "1c", 0.5, 0.5, 0], ["Pd", "1b", 0, 0, 0.5], ["Pd", "1d", 0.5, 0.5, 0.5], ["Pd", "2e", 0, 0.5, 0.5], ["Pd", "2f", 0, 0.5, 0], ["Pd", "8r", 0.249, 0.249, 0.2423]], "relaxed_in": "r²SCAN", "before_relaxation": {"source": "a calculated one from the Alexandria database", "space_group": "P4/mmm", "cell": {"a": 5.612, "c": 7.841}, "sites": [["Ti", "1a", 0, 0, 0], ["Nb", "1c", 0.5, 0.5, 0], ["Pd", "1b", 0, 0, 0.5], ["Pd", "1d", 0.5, 0.5, 0.5], ["Pd", "2e", 0, 0.5, 0.5], ["Pd", "2f", 0, 0.5, 0], ["Pd", "8r", 0.2491, 0.2491, 0.2429]]}}, "values": {"formation_energy_eV_per_atom": -0.323, "energy_above_hull_meV_per_atom": 35, "cohesive_energy_eV_per_atom": 4.61, "band_gap_eV": 0.0, "states_at_fermi_level_per_eV_per_atom": 0.9, "unenhanced_sommerfeld_coefficient_mJ_per_K2_per_mol_of_atoms": 2.13, "density_g_per_cm3": 11.28, "volume_Å3_per_atom": 15.0, "magnetic_order": "none", "dimensions_of_bonding": 3, "is_polar": false, "nearest_neighbours_Å": {"Pd–Pd": 2.72, "Ti–Pd": 2.72, "Nb–Pd": 2.73}, "neighbours": {"Ti": "12 Pd (8 at 2.72 and 4 at 2.77 Å) [cuboctahedron]", "Nb": "12 Pd (8 at 2.73 and 4 at 2.77 Å) [cuboctahedron]", "Pd1, Pd2 and Pd3": "12 Pd at 2.77 to 2.82 Å [cuboctahedron]", "Pd4": "8 Pd at 2.72 Å, 2 Ti at 2.77 Å and 2 Nb at 2.77 Å [cuboctahedron]", "Pd5": "1 Ti at 2.72 Å, 10 Pd at 2.72 to 2.82 Å and 1 Nb at 2.73 Å [cuboctahedron]"}, "shortest_distances_of_other_pairs_Å": {"Ti–Nb": 3.92}, "lowest_mixture_of_other_formulas": [{"formula": "NbPd8", "space_group": "I4/mmm", "share_of_atoms": 0.562, "formation_energy_eV_per_atom": -0.299, "structure_is_from": "OQMD"}, {"formula": "TiPd5", "space_group": "Cmmm", "share_of_atoms": 0.25, "formation_energy_eV_per_atom": -0.491, "structure_is_by_analogy": true}, {"formula": "TiPd8", "space_group": "I4/mmm", "share_of_atoms": 0.188, "formation_energy_eV_per_atom": -0.357, "structure_is_by_analogy": true}], "energy_above_that_mixture_meV_per_atom": 35}, "notes_on_the_results": {"notes": ["No lower state came from starting with parallel or opposed spins."]}, "run_times": {"relaxation_and_ground_state": ["The learned potential PET-MAD, first guess at the structure, which DFT may not use (16 atoms): 10 s on 4 vCPUs (AMD EPYC).", "r²SCAN single point, 17 runs (16 atoms): from 16 s (200 k-points, light settings) to 43 s (150 k-points, spin-polarised, light settings) on 4 vCPUs (Intel Xeon), summing to 9.3 min.", "r²SCAN single point, 4 runs: from 12 s (16 atoms, 150 k-points, spin-polarised, light settings) to 92 s (32 atoms, 100 k-points, spin-polarised, light settings) on 16 vCPUs (Intel Xeon), summing to 2.7 min.", "r²SCAN relaxation (16 atoms, 150 k-points, 5 steps): 21 s on 16 vCPUs (Intel Xeon).", "r²SCAN single point with band energies (16 atoms, 245 k-points, bands at 100 k-points): 37 s on 16 vCPUs (Intel Xeon).", "Together these used 97 vCPU-minutes."]}}